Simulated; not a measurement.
{"formula": "Li4BaAg2", "space_group": "P4_2/mnm", "property": "electric field gradients and quadrupole couplings", "method": {"name": "r²SCAN", "program": "dft", "known_error": "In our tests on 74 crystals, 83 quadrupole couplings of various elements lay typically 10% from the measured ones, and within 25% four times in five, though small ones can be far off."}, "notes": ["The gradients are for atoms at rest. Vzz is the tensor's principal value of largest size. A coupling is the size of eQVzz/h, for the isotope's tabulated quadrupole moment Q (Stone, IAEA, INDC(NDS)-0833, 2021)."], "caution": "Some of these results are doubtful; see the notes after them.", "structure": {"cell": {"a": 8.468, "c": 4.575}, "sites": [["Li", "8i", 0.1486, 0.5932, 0], ["Ba", "2a", 0, 0, 0], ["Ag", "4f", 0.2791, 0.2791, 0]], "relaxed_in": "r²SCAN", "starting_structure": "a calculated one from the Alexandria database"}, "values": {"sites": {"Li": {"Vzz_1e21_V_per_m2": 0.07, "asymmetry": 0.21, "Vzz_axis": "at right angles to c", "isotope": "7Li", "quadrupole_coupling_size_MHz": 0.064, "highest_NQR_line_MHz": 0.032}, "Ba": {"Vzz_1e21_V_per_m2": -2.59, "asymmetry": 0.81, "isotope": "137Ba", "quadrupole_coupling_size_MHz": 14.8, "highest_NQR_line_MHz": 8.14}, "Ag": {"Vzz_1e21_V_per_m2": 7.74, "asymmetry": 0.48}}}, "ground_state": {"method": "r²SCAN", "program": "dft", "energy_above_hull_meV_per_atom": 8, "magnetic_order": "none"}, "notes_on_the_results": {"notes": ["At Ba and Ag, a coarser mesh of k-points may change the gradient by up to a quarter, or by 0.04 × 10²¹ V/m² where it is small.", "Where the asymmetry is near 1, Vzz's sign and axis say little."]}, "run_times": {"this_property": ["r²SCAN single point with electric field gradients (14 atoms, 576 k-points): 5 s on 16 vCPUs (AMD EPYC).", "r²SCAN single point with electric field gradients (14 atoms, 252 k-points): 10 s on 4 vCPUs (AMD EPYC).", "Together these used 2.0 vCPU-minutes."]}}